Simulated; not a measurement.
{"series": "Cr on Ge's site in ordered SiGe, at each charge, as a scatterer of heat", "what_changes": "the charge", "about": "These values are gathered from the members' own records, and the series may have further members that aren't given here. A pair of members is compared in the methods that have both. The methods disagree on it if two put it in opposite orders, each by more than any stated margin, and it's otherwise too close to tell if one is within that margin. Signs are counted likewise. A percentage is null where the mean size is within the margin. Agreement between methods doesn't show that they're right.", "quantities": [{"quantity": "the thermal resistivity that 1e20 defects per cm³ add at 300 K, in m K/kW", "methods_and_checks": ["Each value is from VASP's force constants in that method, our T-matrix for one defect, and phono3py's Boltzmann equation, with our own sum over the three lowest branches. HSE06 and PBEsol take part of their force constants from r²SCAN, so the three aren't independent. Scattering by free carriers is left out, and for dopants that give them the measured added resistivity is typically four times r²SCAN's. For other impurities r²SCAN's is typically off by a factor of 1.6, either way. Both missed our pass mark of 1.5. Defects nearly always lower the conductivity, so the tally of signs says little here."], "members": [{"member": "a charge of 0", "r²SCAN": 9.57, "HSE06": 10.5, "PBEsol": 11.2}, {"member": "a charge of −1", "note": "It's rough in r²SCAN and PBEsol, for a reason that its own record gives.", "r²SCAN": 28.2, "PBEsol": 29.6}], "agreement": {"all methods": {"on_each_member's_sign": {"agree": 2, "disagree": 0}, "on_each_pair's_order": {"agree": 1, "disagree": 0}}, "PBEsol against r²SCAN": {"on_each_member's_sign": {"agree": 2, "disagree": 0}, "on_each_pair's_order": {"agree": 1, "disagree": 0}, "mean_difference": 1.52, "mean_absolute_difference_as_percent_of_the_mean_size": 8.0, "mean_absolute_difference_in_changes_between_members_as_percent_of_their_mean_size": 1.2}}}, {"quantity": "the fall in the conductivity, as a mean over directions, at 300 K with 1e20 defects per cm³, in per cent", "methods_and_checks": ["Each value is from VASP's force constants in that method, our T-matrix for one defect, and phono3py's Boltzmann equation, with our own sum over the three lowest branches. HSE06 and PBEsol take part of their force constants from r²SCAN, so the three aren't independent. Scattering by free carriers is left out, and for dopants that give them the measured added resistivity is typically four times r²SCAN's. For other impurities r²SCAN's is typically off by a factor of 1.6, either way. Both missed our pass mark of 1.5. Defects nearly always lower the conductivity, so the tally of signs says little here."], "members": [{"member": "a charge of 0", "r²SCAN": 55.0, "HSE06": 58.2, "PBEsol": 54.7}, {"member": "a charge of −1", "note": "It's rough in r²SCAN and PBEsol, for a reason that its own record gives.", "r²SCAN": 78.3, "PBEsol": 76.0}], "agreement": {"margin": 1.0, "all methods": {"on_each_member's_sign": {"agree": 2, "disagree": 0}, "on_each_pair's_order": {"agree": 1, "disagree": 0}}, "PBEsol against r²SCAN": {"on_each_member's_sign": {"agree": 2, "disagree": 0}, "on_each_pair's_order": {"agree": 1, "disagree": 0}, "mean_difference": -1.3, "mean_absolute_difference_as_percent_of_the_mean_size": 2.0, "mean_absolute_difference_in_changes_between_members_as_percent_of_their_mean_size": 8.6}}}, {"quantity": "the guest's mean stiffness against being moved alone, as a change in per cent from that of the atom that it replaces", "methods_and_checks": ["Each value is from VASP's force constants in that method, our T-matrix for one defect, and phono3py's Boltzmann equation, with our own sum over the three lowest branches. HSE06 and PBEsol take part of their force constants from r²SCAN, so the three aren't independent. Scattering by free carriers is left out, and for dopants that give them the measured added resistivity is typically four times r²SCAN's. For other impurities r²SCAN's is typically off by a factor of 1.6, either way. Both missed our pass mark of 1.5."], "members": [{"member": "a charge of 0", "r²SCAN": -14.0, "HSE06": -25.0, "PBEsol": -7.0}, {"member": "a charge of −1", "note": "It's rough in r²SCAN and PBEsol, for a reason that its own record gives.", "r²SCAN": -14.0, "PBEsol": -6.0}], "agreement": {"margin": 2.0, "all methods": {"on_each_member's_sign": {"agree": 2, "disagree": 0}, "on_each_pair's_order": {"agree": 0, "disagree": 0, "too_close_to_tell": 1}}, "PBEsol against r²SCAN": {"on_each_member's_sign": {"agree": 2, "disagree": 0}, "on_each_pair's_order": {"agree": 0, "disagree": 0, "too_close_to_tell": 1}, "mean_difference": 7.5, "mean_absolute_difference_as_percent_of_the_mean_size": 53.6, "mean_absolute_difference_in_changes_between_members_as_percent_of_their_mean_size": null}}}]}